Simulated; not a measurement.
{"fragment": "CoI", "formula": "CoI", "face": "CoSi(100)", "about": "Part of a network of reactions for the thermal atomic layer deposition of CoSi on itself. The slab was cut from the crystal at rev-vdW-DF2's lattice (a = 4.419 Å), and is 7.5 Å thick, with its lowest 50% of atoms held and Co and Si outermost. In rev-vdW-DF2 it had the lowest surface energy, by only 1 to 3%, of 29 endings of 6 low-index faces that aren't polar, each in its smallest cell, at chemical potentials midway between those of the film's equilibria with its two neighbouring solids. In rev-vdW-DF2's tests of this slab with Cl, CO and an adatom, a finer k-mesh than the energies' moved an energy of adsorption by up to 0.008 eV (0.5%), a wider cell (where the site was the same) by 0.005 eV (0.3%), and more held layers by 0.01 eV (0.7%), where the percentages are of those energies' mean size. The clean slab has no moment in rev-vdW-DF2, but r²SCAN+rVV10 has a magnetic state that is 20 meV an atom lower, which isn't used.", "method": "Plane-wave PAW DFT. rev-vdW-DF2 made the structures and vibrations, from starts that learned potentials proposed, and r²SCAN+rVV10, optB88-vdW and RPBE are single points on those structures. optB88-vdW is close kin to rev-vdW-DF2, so their agreement shows little, and RPBE has no dispersion, so it binds large fragments too weakly. A star marks what is adsorbed. Each fragment is alone in its cell on a clean face, where a film that grows is crowded and rough. Energies are electronic, with no zero-point energy unless they say so. The slab is Co48Si48, with its lowest 48 atoms held, in a cell of 1.17 nm² by 22.5 Å, with a dipole correction. Its k-mesh is 2×2 shifted for structures and 3×3 for energies, which are extrapolated from a Gaussian smearing of 0.2 eV. Each energy had a search for lower electronic states. rev-vdW-DF2's also tested for a magnet, and the other methods have spin only where it found one. Free molecules and solids were relaxed in rev-vdW-DF2 too, in cells and meshes of their own, and each method has one cutoff for them and the slab. Atoms count as bonded within 1.22 times the sum of their covalent radii plus 0.1 Å, and hollows of different stacking aren't told apart. Wavenumbers are with the slab held still, so by the reduced mass the stretch of a bond to one of its atoms is too low, by up to about half where that atom is much the lighter.", "search": "The learned potential PET-MAD relaxed 40 starts, which were made by docking it at random sites. It then tried 16 changes to the lowest. Another learned potential relaxed 48 more starts. DFT relaxed 2 of the proposed structures.", "known_errors": ["Against 9 binding energies of H, O and small molecules on Ru, Rh and Ir, derived from measurements, the mean absolute error was 0.33 eV (29% of the mean size) in rev-vdW-DF2, 0.49 (43%) in r²SCAN+rVV10, 0.33 (29%) in optB88-vdW and 0.29 (25%) in RPBE. In rev-vdW-DF2, all of them were too strong. RPBE's error is mostly that of NH₃ and two alkanes, which it binds too weakly or not at all. In rev-vdW-DF2, 7 differences between them of over 0.2 eV (0.61 on average) were 25% off, and 100% had the right sign. So rev-vdW-DF2 missed our pass mark (0.2 eV and 25%, with differences under 50% off and 85% right in sign). Trends between faces are barely tested. No measured case had a halogen, a precursor or a large ligand, or was on Mo or a compound.", "In all 26 whole reactions that were checked against tabulated enthalpies (of metal halides, carbonyls and RuO₄), all four methods put the way from the gaseous precursor to the film too far uphill, by a mean 1.6 to 1.9 eV a molecule (47% to 57% of the mean size). Their spread doesn't show this error, and how it's shared among the steps is unknown.", "A random 75 early fragments were searched again, about three times as hard and from another seed. In rev-vdW-DF2 that found a state over 0.1 eV lower (3% of a mean formation energy) in 6 of them, by at most 0.8 eV. The larger ones among them had had about 50 to 65 starts on PET-MAD, where later ones have 112."], "formation_energy_eV": {"reaction": "Co(solid) + HI(g) → CoI* + 0.5 H2(g)", "rev-vdW-DF2": -1.23, "optB88-vdW": -1.29, "RPBE": -0.92, "range": "0.37 eV, 32% of their mean size (0.06 eV without RPBE)", "signs": "agree"}, "in_rev-vdW-DF2": {"bonded": "Co to 3 Co and 2 Si; I to 1 Co", "bonds_to_the_slab_Å": {"Co1–Si(s)": [2.18, 2.21], "Co1–Co(s)": [2.48, 2.62, 2.77], "I2–Co(s)": [2.6]}, "own_bonds_Å": {"Co1–I2": 2.52}, "bader_charge_e": -0.46, "bader_charges_e": {"Co1": -0.15, "I2": -0.31}, "work_function_eV": {"clean": 4.79, "with_it": 4.88}, "d_band_centre_of_the_bonded_atoms_when_clean_eV": -1.15, "moment_of_the_cell_μB": 1.89, "largest_move_of_a_slab_atom_Å": 0.21, "wavenumbers_cm-1": "29 65 99 119 205 267", "poses_and_their_eV_above_it_on_the_structures_mesh": [["Co to 3 Co and 2 Si; I to 1 Co", 0.0], ["Co to 3 Co and 2 Si; I to 1 Co", 0.11]], "structure_Å": "Co1 0.00 0.00 1.13; I2 -0.93 -1.82 2.61; Co(s) -1.67 0.19 -0.87; Si(s) 0.50 -0.82 -0.83; Si(s) -0.06 1.95 0.10; Co(s) 2.06 0.77 -0.01; Co(s) -1.04 -2.33 0.06"}, "notes_on_the_results": {"doubts": ["It has a moment, but r²SCAN+rVV10 would make the whole slab a magnet. So that method ran without spin, and its energy includes rev-vdW-DF2's change with spin, of -0.08 eV.", "The solid metal has r²SCAN+rVV10's own change with spin, which is larger than rev-vdW-DF2's. So no energy against it is given in that method where the surface takes rev-vdW-DF2's."]}, "run_times": ["a search for a fragment's poses with the learned potential PET-MAD (98 atoms): 180 s on 16 vCPUs (AMD EPYC).", "relaxations with a learned potential, and not DFT (98 atoms): 8 s on one shared H100.", "rev-vdW-DF2 relaxation of a slab, 3 runs (96 to 98 atoms): 26 to 331 s each on 16 vCPUs (AMD EPYC).", "rev-vdW-DF2 single point on a slab, with a search for lower electronic states, 4 runs (96 to 98 atoms): 20 to 847 s each on 16 vCPUs (AMD EPYC).", "r²SCAN+rVV10 single point on a slab, with a search for lower electronic states, 2 runs (96 to 98 atoms): 140 to 230 s each on 16 vCPUs (AMD EPYC).", "optB88-vdW single point on a slab, with a search for lower electronic states, 2 runs (96 to 98 atoms): 38 to 1,304 s each on 16 vCPUs (AMD EPYC).", "RPBE single point on a slab, with a search for lower electronic states, 2 runs (96 to 98 atoms): 33 to 1,082 s each on 16 vCPUs (AMD EPYC).", "rev-vdW-DF2 force constants of an adsorbate by finite differences in the DFT code (98 atoms): 403 s on 16 vCPUs (AMD EPYC)."]}